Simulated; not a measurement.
{"subject": "2H-WS₂ with P on 1.56% of the S sites (5.7×10²⁰ cm⁻³)", "series": ["Dopants on 1.56% of the S sites of 2H-WS₂ (5.7×10²⁰ cm⁻³)", "P on S in 2H-WS₂"], "host": {"name": "2H-WS₂", "space_group": "P6_3/mmc", "conventional_vectors_ang": {"a": [3.17, 0.0, 0.0], "b": [-1.585, 2.746, 0.0], "c": [0.0, 0.0, 12.494]}, "about": "Its lattice was relaxed beforehand in our DFT code, with r²SCAN+rVV10. It's the bulk layered crystal, and not a monolayer. Where the cell has several layers, only one holds a dopant.", "conduction_edge_at": "0.53 of the way from Γ to K", "valence_edge_at": "Γ"}, "cell": {"about": "One neutral dopant in a periodic cell with the undoped lattice, so the dopants form an ordered array, all of them substitutional, with no pairs, clusters or compensating defects. It doesn't show whether so much can be dissolved, or how much of it would be active in a real sample. In particular, one neutral dopant can't form a negative DX centre by taking another's electron.", "formula": "W32S63P", "nearest_dopants_apart_ang": 12.5, "vectors_ang": [[0.0, 0.0, 12.494], [6.341, 10.983, 0.0], [-6.341, 10.983, 0.0]]}, "structure": {"method": "r²SCAN+rVV10 in VASP 6.6.1 (our patched build), on a k-mesh of 3×3×3, through Γ, with our own optimiser. PBEsol first relaxed 6 starts with no symmetry in a cell of 72 atoms: the dopant on its site, with its neighbours moved out or in, with a bond broken in either of two ways, and shaken. r²SCAN+rVV10 then relaxed the lowest few there, each with the symmetry that it nearly had, and the best once more with no symmetry and a bond stretched. The lowest, and up to three others that might be lower at this concentration, were then relaxed in this cell. A form with less symmetry is taken only if it's lower by about 0.03 eV. In r²SCAN+rVV10, a dopant whose valence differs from the replaced atom's began with a moment, and unless one is given lost it, or was lower without it. A hybrid's own relaxation, which wasn't run, might trap a carrier that this leaves free.", "site": "S site, beside 3 W", "point_group": "3m", "keeps_the_site's_symmetry": true, "dopant's_move_ang": 0.05, "bonds_ang": ["W 2.431", "W 2.431", "W 2.431"], "the_replaced_atom's_bonds_ang": ["W 2.409", "W 2.409", "W 2.409"], "atoms_near_the_dopant_ang": ["P 0.000 0.000 0.000", "W 0.000 1.821 1.611", "W 1.577 -0.910 1.611", "W -1.577 -0.910 1.611", "S -1.583 2.743 0.051", "S 1.584 -2.743 0.051", "S 1.583 2.743 0.051", "S 3.167 0.000 0.051", "S -1.584 -2.743 0.051", "S -3.167 0.000 0.051", "S 0.000 0.000 3.182", "S 0.000 1.828 -3.058", "S 1.583 -0.914 -3.058", "S -1.583 -0.914 -3.058", "W 3.176 1.834 1.611", "W -3.176 1.834 1.611", "W 0.000 -3.667 1.611"]}, "lattice_strain": {"method": "r²SCAN+rVV10 in VASP 6.6.1 (our patched build): the doped cell's stress, less the undoped cell's and corrected for the plane waves' cutoff and the forces left on its atoms, over the host's stiffness. This is the strain that would free the cell, to first order, averaged over the dopant's orientations. It includes the free carriers' own effect. The bands below are at the undoped lattice, and the gap's further change is the undoped host's under this strain, in r²SCAN+rVV10.", "known_error": "Against measured lattices, for 17 dopants in Si, Ge, diamond, GaAs, GaSb and two oxides, the median error in the strain over the dopants' density was 0.25 Å³, or 9%, with every sign right, which passed our check. In those oxides, Nb's in SrTiO₃ was 1% too large, and Sn's in In₂O₃ 37% too small. It has no layered host.", "mean_linear_strain_percent": -0.129, "by_axis_percent": {"across c": 0.14, "along c": -0.668}, "linear_strain_over_the_dopants'_density_ang3": -2.25, "gap's_further_change_eV": -0.037}, "bands": {"method": "Each method is a self-consistent run in VASP 6.6.1 (our patched build) on the structure above, with a Gaussian smearing of 0.08 eV and no spin–orbit coupling. Our own script unfolds its orbitals by projecting them on the host's Bloch states. A doped cell's band edge is where most of the weight of the host's edge state has gone, so the dopant's own states may lie in the gap beyond it. Where the dopant splits degenerate states, an edge or valley is the mean of those that fold onto one k-point of the cell. Changes are from the same cell with no dopant, and an edge's own shift is against the mean potential at the cores of the host's atoms beyond the dopant's neighbours. A share on an atom is that of the weight within all the atoms' spheres. Carriers count as free where over half of their orbital (or 35%, if that gives a whole number of them) lies on the host's few states nearest the edge, or nearly all on its nearest dozen, and the edge itself holds some. Two filled orbitals that share one such state evenly count as one. The plane waves reach 330 eV, with the PAW files P_GW, S_GW and W_sv. The undoped host's Fermi surface for that many carriers comes from fine k-meshes of its primitive cell, in the same method, at 0 K, and gives the rigid bands' values. The unfolded band's shift and slope at one pair of k-points then give the values with the dopant, and those with the same carriers in a uniform background in its place. Those points lie away from the array's Bragg planes, on HSE06's surface for the nearest of 0.5, 1, 2 or 3 carriers in the cell. An ordered array also slows an orbital just by mixing in the host's states that it folds nearby, as a random alloy wouldn't. So the slope is divided by that which the same mixture of up to 14 of the nearest would have in the rigid bands. The Fermi level and the edges keep the array's repulsion between those states, except among nearly level ones, whose mean is taken. The optical mass is ne²/ε₀ωp², with ωp unscreened, so a measured plasma edge lies lower by about √ε∞. It has no enhancement by phonons. None of these functionals has the carriers' dynamical screening, which narrows a real doped crystal's gap, and only the hybrid has part of their exchange. The array folds host states near the valence edge onto each other, and the dopant's self-consistent potential mixes them. The scattering potential is the root-mean-square matrix element between those that first become nearly level, about 0.52 eV from the edge and 0.57 Å⁻¹ apart, times the cell's volume. Where a second band is nearly level at the same wavevector, the mean includes the element with it too, which may be zero by symmetry. In the Born approximation the rate of scattering between them goes as its square. It isn't a mobility, and says nothing of scattering between other states. It's left out where the dopant mixes them strongly with further levels.", "known_error": "The masses missed our check against measured plasma energies: for 10 pairs of host and dopant, HSE06's median error was 32%, and the meta-GGAs' 19 to 34%. In HSE06, Mo in In₂O₃ got no mass, and counts as a miss. P in Ge was within 1%, Sn in In₂O₃ about 10% too light, C in GaAs 45% too heavy, and Nb in SrTiO₃ 65% too light. Two labs' masses for Al in ZnO themselves differ by a factor of 1.8. The rise of the absorption edge, or of the Fermi level over the valence edge, missed our check: for 10 donors in oxides and GaN, HSE06's was always above the measured one, by a median of 0.24 eV, or 82%, and the meta-GGAs' by 0.23 to 0.29 eV. It had the right order in 39 of the 41 pairs of one lab's samples that differ by over 0.05 eV. The gap's narrowing by carriers missed our check: for Si in β-Ga₂O₃ and Zn in GaAs, HSE06 gave only about 12% of that inferred from measurements, and the meta-GGAs about 5%. In our tests on F in ZnO and Al in Si, a cutoff of 620 eV with finer grids moved the meta-GGAs' change of gap, Fermi level and mass by at most 1%. For Al in 54 atoms of Si, a finer k-mesh moved HSE06's by 3%, 1% and under 1%. The array's shape matters. For 147 dopants in two shapes of cell, scaled to one concentration, r²SCAN's change of gap differed by a median of 0.012 eV (28% of it), and for one in ten by over 0.04 eV, or more than its own size. Between two shapes of cell, for 120 donors and acceptors in r²SCAN, the dopant's effect on the Fermi level differed by a median of 0.006 eV (2% of its depth), and for one in ten by over 0.04 eV (9%). Its effect on the mass differed by under 4% of the mass for nine in ten. ", "HSE06, a screened hybrid": {"k_mesh": "2×2×2, shifted off Γ", "spin": "It was run without spin.", "outcome": "Each dopant gives 1 free hole to the host's valence band, or 5.7×10²⁰ cm⁻³.", "undoped_gap_eV": 1.576, "gap_change_eV": -0.106, "conduction_edge": {"shift_eV": 0.023, "weight_kept_percent": 99, "on_the_dopant_percent": 0.2}, "valence_edge": {"shift_eV": 0.129, "weight_kept_percent": 96, "on_the_dopant_percent": 2.5}, "next_valleys": [{"band": "conduction", "at": "0.25 of the way from K to H", "from_the_edge_when_undoped_eV": 0.119, "change_eV": 0.0}], "free_holes": {"with_the_dopant": {"fermi_level_below_the_valence_edge_eV": 0.352, "fermi_level_below_the_conduction_edge_eV": 1.822, "optical_mass_in_electron_masses": 0.703, "unscreened_plasma_energy_eV": 1.06}, "undoped_in_a_uniform_background": {"gap_change_eV": -0.045, "fermi_level_below_the_valence_edge_eV": 0.395, "optical_mass_in_electron_masses": 0.672, "unscreened_plasma_energy_eV": 1.09}, "undoped_with_rigid_bands": {"fermi_level_below_the_valence_edge_eV": 0.382, "optical_mass_in_electron_masses": 0.692, "optical_mass_by_axis": {"across c": 0.658, "along c": 0.772}, "unscreened_plasma_energy_eV": 1.07, "states_at_the_fermi_level_per_eV_cm3": 2.5e+21}}, "band_at_the_fermi_surface": {"slope_over_the_undoped_band's": 0.98, "with_only_the_seven_nearest_put_down_to_the_array": 0.94, "with_the_array's_own_slowing": 0.81, "weight_kept_percent": 80, "on_the_dopant_percent": 5.4, "mostly_in_its_shell": "p", "on_the_replaced_atom_when_undoped_percent": 0.5}, "scattering_potential_for_holes_eV_ang3": 130.0}, "r²SCAN, a meta-GGA": {"k_mesh": "4×4×4, shifted off Γ", "spin": "It was run without spin.", "outcome": "Each dopant gives 1 free hole to the host's valence band, or 5.7×10²⁰ cm⁻³.", "undoped_gap_eV": 1.149, "gap_change_eV": -0.051, "conduction_edge": {"shift_eV": 0.021, "weight_kept_percent": 98, "on_the_dopant_percent": 0.2}, "valence_edge": {"shift_eV": 0.072, "weight_kept_percent": 96, "on_the_dopant_percent": 2.4}, "next_valleys": [{"band": "conduction", "at": "0.25 of the way from K to H", "from_the_edge_when_undoped_eV": 0.168, "change_eV": -0.002}], "free_holes": {"with_the_dopant": {"fermi_level_below_the_valence_edge_eV": 0.319, "fermi_level_below_the_conduction_edge_eV": 1.418, "optical_mass_in_electron_masses": 0.785, "unscreened_plasma_energy_eV": 1.0}, "undoped_in_a_uniform_background": {"gap_change_eV": 0.007, "fermi_level_below_the_valence_edge_eV": 0.356, "optical_mass_in_electron_masses": 0.743, "unscreened_plasma_energy_eV": 1.03}, "undoped_with_rigid_bands": {"fermi_level_below_the_valence_edge_eV": 0.357, "optical_mass_in_electron_masses": 0.741, "optical_mass_by_axis": {"across c": 0.703, "along c": 0.83}, "unscreened_plasma_energy_eV": 1.03, "states_at_the_fermi_level_per_eV_cm3": 2.6e+21}, "rigid_bands'_change_with_spin_orbit_coupling": {"fermi_level's_depth_eV": -0.001, "optical_mass_percent": 1}}, "band_at_the_fermi_surface": {"slope_over_the_undoped_band's": 0.94, "with_only_the_seven_nearest_put_down_to_the_array": 0.9, "with_the_array's_own_slowing": 0.79, "weight_kept_percent": 81, "on_the_dopant_percent": 5.4, "mostly_in_its_shell": "p", "on_the_replaced_atom_when_undoped_percent": 0.5}, "scattering_potential_for_holes_eV_ang3": 110.0}, "TASK, a meta-GGA made for band gaps": {"k_mesh": "4×4×4, shifted off Γ", "spin": "It was run without spin.", "outcome": "Each dopant gives 1 free hole to the host's valence band, or 5.7×10²⁰ cm⁻³.", "undoped_gap_eV": 1.374, "gap_change_eV": -0.064, "conduction_edge": {"shift_eV": 0.018, "weight_kept_percent": 98, "on_the_dopant_percent": 0.1}, "valence_edge": {"shift_eV": 0.082, "weight_kept_percent": 96, "on_the_dopant_percent": 2.5}, "next_valleys": [{"band": "conduction", "at": "0.25 of the way from K to H", "from_the_edge_when_undoped_eV": 0.022, "change_eV": 0.005}], "free_holes": {"with_the_dopant": {"fermi_level_below_the_valence_edge_eV": 0.331, "fermi_level_below_the_conduction_edge_eV": 1.641, "optical_mass_in_electron_masses": 0.753, "unscreened_plasma_energy_eV": 1.03}, "undoped_in_a_uniform_background": {"gap_change_eV": 0.004, "fermi_level_below_the_valence_edge_eV": 0.371, "optical_mass_in_electron_masses": 0.717, "unscreened_plasma_energy_eV": 1.05}, "undoped_with_rigid_bands": {"fermi_level_below_the_valence_edge_eV": 0.371, "optical_mass_in_electron_masses": 0.717, "optical_mass_by_axis": {"across c": 0.675}, "unscreened_plasma_energy_eV": 1.05, "states_at_the_fermi_level_per_eV_cm3": 2.5e+21}}, "band_at_the_fermi_surface": {"slope_over_the_undoped_band's": 0.95, "with_only_the_seven_nearest_put_down_to_the_array": 0.91, "with_the_array's_own_slowing": 0.79, "weight_kept_percent": 80, "on_the_dopant_percent": 5.5, "mostly_in_its_shell": "p", "on_the_replaced_atom_when_undoped_percent": 0.5}, "scattering_potential_for_holes_eV_ang3": 120.0}, "LAK, a meta-GGA made for gaps and bonding": {"k_mesh": "4×4×4, shifted off Γ", "spin": "It was run without spin.", "outcome": "Each dopant gives 1 free hole to the host's valence band, or 5.7×10²⁰ cm⁻³.", "undoped_gap_eV": 1.193, "gap_change_eV": -0.055, "conduction_edge": {"shift_eV": 0.022, "weight_kept_percent": 98, "on_the_dopant_percent": 0.2}, "valence_edge": {"shift_eV": 0.077, "weight_kept_percent": 96, "on_the_dopant_percent": 2.3}, "next_valleys": [{"band": "conduction", "at": "0.25 of the way from K to H", "from_the_edge_when_undoped_eV": 0.163, "change_eV": 0.001}], "free_holes": {"with_the_dopant": {"fermi_level_below_the_valence_edge_eV": 0.333, "fermi_level_below_the_conduction_edge_eV": 1.471, "optical_mass_in_electron_masses": 0.753, "unscreened_plasma_energy_eV": 1.03}, "undoped_in_a_uniform_background": {"gap_change_eV": 0.003, "fermi_level_below_the_valence_edge_eV": 0.368, "optical_mass_in_electron_masses": 0.721, "unscreened_plasma_energy_eV": 1.05}, "undoped_with_rigid_bands": {"fermi_level_below_the_valence_edge_eV": 0.368, "optical_mass_in_electron_masses": 0.72, "optical_mass_by_axis": {"across c": 0.689, "along c": 0.792}, "unscreened_plasma_energy_eV": 1.05, "states_at_the_fermi_level_per_eV_cm3": 2.6e+21}}, "band_at_the_fermi_surface": {"slope_over_the_undoped_band's": 0.96, "with_only_the_seven_nearest_put_down_to_the_array": 0.92, "with_the_array's_own_slowing": 0.81, "weight_kept_percent": 82, "on_the_dopant_percent": 4.9, "mostly_in_its_shell": "p", "on_the_replaced_atom_when_undoped_percent": 0.5}, "scattering_potential_for_holes_eV_ang3": 110.0}}, "run_times": ["PBEsol relaxation of a doped cell in VASP, 6 runs (72 atoms): 386 to 970 s each on 8 vCPUs (AMD EPYC).", "r²SCAN+rVV10 relaxation of a doped cell in VASP, 3 runs (72 to 96 atoms): 939 to 1,933 s each on 32 vCPUs (AMD EPYC, Intel Xeon).", "r²SCAN bands of the doped cell in VASP (96 atoms): 1,222 s on 32 vCPUs (Intel Xeon).", "r²SCAN+rVV10 stress of the doped cell in VASP (96 atoms): 1,806 s on 32 vCPUs (AMD EPYC).", "r²SCAN+rVV10 stress of the undoped cell in VASP (96 atoms): 2,133 s on 32 vCPUs (AMD EPYC).", "r²SCAN bands of the undoped cell in VASP (96 atoms): 1,157 s on 32 vCPUs (Intel Xeon).", "r²SCAN bands of the undoped cell with carriers in a uniform background in VASP (96 atoms): 1,119 s on 32 vCPUs (AMD EPYC).", "TASK bands of the doped cell in VASP (96 atoms): 1,701 s on 32 vCPUs (AMD EPYC).", "TASK bands of the undoped cell in VASP (96 atoms): 882 s on 32 vCPUs (AMD EPYC).", "TASK bands of the undoped cell with carriers in a uniform background in VASP (96 atoms): 948 s on 32 vCPUs (AMD EPYC).", "LAK bands of the doped cell in VASP (96 atoms): 1,265 s on 32 vCPUs (AMD EPYC).", "LAK bands of the undoped cell in VASP (96 atoms): 784 s on 32 vCPUs (Intel Xeon).", "LAK bands of the undoped cell with carriers in a uniform background in VASP (96 atoms): 858 s on 32 vCPUs (AMD EPYC).", "HSE06 bands of the doped cell in VASP (96 atoms): 15,870 s on 32 vCPUs (AMD EPYC).", "HSE06 bands of the undoped cell in VASP (96 atoms): 10,713 s on 32 vCPUs (Intel Xeon).", "HSE06 bands of the undoped cell with carriers in a uniform background in VASP (96 atoms): 14,521 s on 32 vCPUs (Intel Xeon)."]}